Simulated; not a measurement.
{"material": "amorphous Y₂O₃ on SiGe₃", "family": "amorphous insulators on silicon, germanium and other cubic channels", "design": {"channel": "SiGe3", "host": "Y", "guest": null, "share": 0.1, "nitrogen": 0}, "what": "one periodic stack of amorphous Y₂O₃ and SiGe₃(001), with two interfaces", "formula": "Y46Ge64O85Si24", "method": "A stack is periodic, with two abrupt interfaces on SiGe₃(001), and has no native oxide, interlayer, hydrogen or fixed charge. The insulator has just enough extra anions to take the electrons of the faces' cut bonds. The channel is an unstrained, ordered cell of eight atoms, and not a random alloy. The insulator was melted and quenched between the faces by the learned potential PET-MAD, with every mass set to 25 u, under restraints that keep the channel whole, its back bonds free of anions, the anions apart and the film unpolarised. Then r²SCAN relaxed it for up to about eight steps at one k-point, with the channel's inner planes held, and lined up the two sides by the potentials at their atoms. The insulator's edges are medians over 6 cells of the glass alone, which PET-MAD quenched and r²SCAN relaxed. They are from PBE0 with 1/ε∞ of exact exchange, in one snapshot of PET-MAD's zero-point and 300 K vibrations. The channel's edges are HSE06's at r²SCAN's lattice, with the valence edge raised as spin–orbit coupling raises r²SCAN's. The code is our DFT code, but for the channel's lattice and spin–orbit shift and the glass's ε∞, which are VASP's.", "check_against_measurements": {"summary": "This method failed its check, against internal photoemission from one group on 12 channels and photoemission from seven groups on silicon. Between channels, a change in the insulator's conduction edge over the channel's valence edge was 0.68 eV off (root mean square), where 0.5 was allowed and predicting no change gives 0.70. A change of insulator was 0.69 eV off for electrons, against 0.64, and 0.87 for holes, against 0.92. Without silica, both were about twice as far off as predicting no change. Against internal photoemission, the conduction edges of insulators other than silica lay 0.5 eV too low on silicon, on average, and 0.5 eV too high on germanium. Barriers for holes were 0.7 eV too high on average, and Al₂O₃'s and HfO₂'s on silicon 0.9 to 2.3 eV too high. Nine of the alloy channels weren't compared, SiGe among them. The channel's gap, which the barrier for electrons subtracts, is unchecked, as are the density, the permittivity and the bonds.", "properties": {}}, "caveats": ["The potential feels no long-range field, and it sets where the ions near the interface end up, and so the interface's dipole. Melting eight pairs again in r²SCAN moved their mean barriers by up to 0.7 eV, and the standard errors leave that out.", "A stack has a gap if r²SCAN gives it over 0.3 eV at its one k-point. The others are averaged in, and the mean is unsound if they are the majority.", "By our own rule, a cell is partly crystallised if its cations' strongest Bragg peak is over half a perfect crystal's. Glassy ones have 0.15 to 0.4 of it, and some lie between.", "The hybrid's gaps of these glasses can miss those of real films by about 2 eV either way. Silica's is 9.9 eV against a measured 8.9 (Afanas'ev and Stesmans, 2000)."], "this_stack": {"electron_barrier_ev": 2.216, "hole_barrier_ev": 2.431, "r2scan_gap_at_one_k_point_ev": 0.782}, "mean_of_all_stacks": {"electron_barrier_ev": 2.271, "hole_barrier_ev": 2.374, "percent_with_a_gap": 100.0}, "partly_crystallised": false, "strongest_bragg_peak_of_the_cations": 0.34, "mean_atom_of_the_channel_faces": {"bonds_to_insulator_anions": 2.188, "bonds_to_insulator_cations": 0.0, "bonds_along_the_face": 0.0, "share_with_under_four_bonds": 0.0}, "largest_force_left_ev_angstrom": 0.101, "quench_ps": 14.1, "structure_from_learned_potential": {"lattice_angstrom": [[11.229, 0.0, 0.0], [0.0, 11.229, 0.0], [0.0, 0.0, 30.929]], "sites_fractional": [["Ge", 0.9995, 0.9977, 0.4512], ["Ge", 0.2751, 0.2439, 0.4494], ["Ge", 0.0048, 0.4826, 0.4507], ["Ge", 0.2761, 0.7757, 0.4448], ["Ge", 0.4938, 0.9806, 0.4416], ["Ge", 0.7813, 0.2719, 0.4554], ["Ge", 0.5079, 0.4799, 0.4695], ["Ge", 0.7274, 0.717, 0.4777], ["Ge", 0.3814, 0.1213, 0.399], ["Ge", 0.389, 0.6097, 0.4095], ["Ge", 0.8698, 0.1221, 0.4059], ["Ge", 0.8688, 0.6291, 0.4148], ["Si", 0.1341, 0.3661, 0.4065], ["Si", 0.1319, 0.8858, 0.4041], ["Si", 0.6289, 0.382, 0.4123], ["Si", 0.6408, 0.8554, 0.4086], ["Si", 0.2494, 0.0022, 0.3592], ["Si", 0.2513, 0.4996, 0.364], ["Si", 0.7447, 0.9935, 0.3634], ["Si", 0.7503, 0.5027, 0.3662], ["Ge", 0.0015, 0.2487, 0.363], ["Ge", 0.9999, 0.7511, 0.3654], ["Ge", 0.5118, 0.2584, 0.3628], ["Ge", 0.5021, 0.7478, 0.3633], ["Ge", 0.1264, 0.1236, 0.3177], ["Ge", 0.3736, 0.3764, 0.3177], ["Ge", 0.1264, 0.6236, 0.3177], ["Ge", 0.3736, 0.8764, 0.3177], ["Ge", 0.6264, 0.1236, 0.3177], ["Ge", 0.8736, 0.3764, 0.3177], ["Ge", 0.6264, 0.6236, 0.3177], ["Ge", 0.8736, 0.8764, 0.3177], ["Ge", 0.0014, 0.9986, 0.2713], ["Ge", 0.2486, 0.2514, 0.2713], ["Ge", 0.0014, 0.4986, 0.2713], ["Ge", 0.2486, 0.7514, 0.2713], ["Ge", 0.5014, 0.9986, 0.2713], ["Ge", 0.7486, 0.2514, 0.2713], ["Ge", 0.5014, 0.4986, 0.2713], ["Ge", 0.7486, 0.7514, 0.2713], ["Ge", 0.3736, 0.1236, 0.2259], ["Ge", 0.3736, 0.6236, 0.2259], ["Ge", 0.8736, 0.1236, 0.2259], ["Ge", 0.8736, 0.6236, 0.2259], ["Si", 0.1264, 0.3764, 0.2259], ["Si", 0.1264, 0.8764, 0.2259], ["Si", 0.6264, 0.3764, 0.2259], ["Si", 0.6264, 0.8764, 0.2259], ["Si", 0.2486, 0.9986, 0.1815], ["Si", 0.2486, 0.4986, 0.1815], ["Si", 0.7486, 0.9986, 0.1815], ["Si", 0.7486, 0.4986, 0.1815], ["Ge", 0.0014, 0.2514, 0.1815], ["Ge", 0.0014, 0.7514, 0.1815], ["Ge", 0.5014, 0.2514, 0.1815], ["Ge", 0.5014, 0.7514, 0.1815], ["Ge", 0.1264, 0.1236, 0.1361], ["Ge", 0.3736, 0.3764, 0.1361], ["Ge", 0.1264, 0.6236, 0.1361], ["Ge", 0.3736, 0.8764, 0.1361], ["Ge", 0.6264, 0.1236, 0.1361], ["Ge", 0.8736, 0.3764, 0.1361], ["Ge", 0.6264, 0.6236, 0.1361], ["Ge", 0.8736, 0.8764, 0.1361], ["Ge", 0.0045, 0.9985, 0.086], ["Ge", 0.2528, 0.2461, 0.0883], ["Ge", 0.0039, 0.5019, 0.0868], ["Ge", 0.2398, 0.7574, 0.0888], ["Ge", 0.5056, 0.9993, 0.088], ["Ge", 0.7492, 0.2512, 0.089], ["Ge", 0.5001, 0.5051, 0.0916], ["Ge", 0.7534, 0.7455, 0.0889], ["Ge", 0.381, 0.124, 0.0399], ["Ge", 0.3603, 0.6198, 0.0488], ["Ge", 0.8678, 0.1195, 0.0417], ["Ge", 0.8805, 0.6329, 0.0383], ["Si", 0.137, 0.3769, 0.0437], ["Si", 0.1345, 0.8825, 0.0362], ["Si", 0.6351, 0.3944, 0.0477], ["Si", 0.6311, 0.869, 0.0447], ["Si", 0.292, 0.9759, 0.992], ["Si", 0.2685, 0.488, 0.9988], ["Si", 0.7554, 0.98, 0.9973], ["Si", 0.7786, 0.4797, 0.9979], ["Ge", 0.9966, 0.2615, 0.0013], ["Ge", 0.9801, 0.7851, 0.988], ["Ge", 0.4893, 0.2969, 0.0044], ["Ge", 0.4838, 0.7481, 0.0061], ["O", 0.0798, 0.5441, 0.4965], ["O", 0.8771, 0.3724, 0.9901], ["Y", 0.4654, 0.2259, 0.5225], ["Y", 0.1951, 0.9031, 0.7098], ["O", 0.2511, 0.502, 0.7427], ["O", 0.5589, 0.0745, 0.4817], ["O", 0.3672, 0.4303, 0.6573], ["O", 0.5839, 0.6664, 0.5763], ["Y", 0.8827, 0.3573, 0.9135], ["O", 0.1694, 0.7638, 0.8521], ["O", 0.1949, 0.5199, 0.8331], ["O", 0.8625, 0.8594, 0.631], ["Y", 0.8686, 0.17, 0.8219], ["O", 0.0284, 0.2473, 0.9449], ["Y", 0.4509, 0.7373, 0.5308], ["O", 0.6433, 0.828, 0.5123], ["O", 0.39, 0.8804, 0.4703], ["O", 0.2065, 0.5581, 0.9609], ["Y", 0.8187, 0.683, 0.7772], ["O", 0.1396, 0.872, 0.7759], ["O", 0.4568, 0.8131, 0.8617], ["O", 0.8557, 0.3609, 0.8419], ["O", 0.2048, 0.7732, 0.4962], ["O", 0.8073, 0.9855, 0.8212], ["O", 0.3784, 0.1557, 0.6527], ["Y", 0.468, 0.5857, 0.6286], ["O", 0.981, 0.0464, 0.8768], ["Y", 0.7399, 0.9975, 0.4972], ["O", 0.4016, 0.5516, 0.879], ["O", 0.3349, 0.7014, 0.6618], ["O", 0.3878, 0.9341, 0.692], ["Y", 0.2253, 0.2501, 0.6155], ["O", 0.6677, 0.568, 0.8614], ["O", 0.8711, 0.9087, 0.976], ["O", 0.6185, 0.0293, 0.7306], ["O", 0.7358, 0.5139, 0.7585], ["O", 0.8841, 0.0822, 0.7017], ["O", 0.1999, 0.2724, 0.8524], ["Y", 0.9583, 0.4281, 0.6234], ["Y", 0.1701, 0.6567, 0.7775], ["O", 0.0482, 0.0791, 0.4973], ["Y", 0.7554, 0.9359, 0.687], ["O", 0.1976, 0.0249, 0.8439], ["O", 0.543, 0.1435, 0.5778], ["Y", 0.6176, 0.973, 0.8009], ["O", 0.8937, 0.7517, 0.8392], ["Y", 0.5132, 0.6597, 0.8247], ["O", 0.41, 0.0201, 0.7863], ["Y", 0.4806, 0.7708, 0.7186], ["O", 0.0252, 0.2419, 0.7807], ["Y", 0.9634, 0.7219, 0.6675], ["Y", 0.1592, 0.6134, 0.8953], ["O", 0.7789, 0.1932, 0.5063], ["Y", 0.8023, 0.9791, 0.896], ["O", 0.5722, 0.3211, 0.7021], ["Y", 0.1437, 0.1323, 0.8994], ["O", 0.9075, 0.8839, 0.4769], ["O", 0.2479, 0.0403, 0.9491], ["Y", 0.5085, 0.2898, 0.6336], ["Y", 0.2606, 0.4726, 0.5368], ["O", 0.3641, 0.3599, 0.4739], ["O", 0.6188, 0.7824, 0.7789], ["Y", 0.0106, 0.7334, 0.5122], ["O", 0.3261, 0.6227, 0.5749], ["Y", 0.2158, 0.1579, 0.7924], ["Y", 0.4293, 0.112, 0.7248], ["Y", 0.7264, 0.2043, 0.7144], ["O", 0.7829, 0.9915, 0.5635], ["Y", 0.7158, 0.4911, 0.688], ["O", 0.5762, 0.3883, 0.5132], ["O", 0.5711, 0.3041, 0.9558], ["Y", 0.4284, 0.4326, 0.7313], ["Y", 0.9965, 0.9863, 0.6036], ["O", 0.9107, 0.362, 0.473], ["Y", 0.0213, 0.2178, 0.7091], ["O", 0.6299, 0.594, 0.4848], ["O", 0.9985, 0.7332, 0.935], ["O", 0.6629, 0.139, 0.6497], ["O", 0.3982, 0.8771, 0.9794], ["O", 0.3611, 0.8855, 0.5728], ["Y", 0.5442, 0.4969, 0.9187], ["O", 0.1112, 0.3635, 0.568], ["O", 0.8538, 0.3394, 0.6836], ["Y", 0.3541, 0.3997, 0.8365], ["O", 0.2879, 0.1489, 0.4962], ["O", 0.5299, 0.6809, 0.9571], ["Y", 0.6961, 0.5038, 0.5544], ["O", 0.4931, 0.484, 0.7942], ["O", 0.5452, 0.5969, 0.6952], ["O", 0.6734, 0.0253, 0.9572], ["O", 0.785, 0.1888, 0.8935], ["O", 0.4028, 0.5706, 0.4986], ["O", 0.6168, 0.445, 0.6166], ["Y", 0.3136, 0.8817, 0.8227], ["Y", 0.7467, 0.1758, 0.5889], ["Y", 0.5987, 0.1848, 0.9027], ["O", 0.3826, 0.4074, 0.9818], ["O", 0.367, 0.7356, 0.7742], ["O", 0.1836, 0.1023, 0.7225], ["O", 0.8361, 0.7819, 0.718], ["Y", 0.2212, 0.9823, 0.5291], ["O", 0.1029, 0.8815, 0.6493], ["Y", 0.0297, 0.4279, 0.8184], ["O", 0.7097, 0.2191, 0.7868], ["Y", 0.0299, 0.8902, 0.8338], ["O", 0.0779, 0.8529, 0.5597], ["O", 0.8375, 0.3724, 0.5688], ["Y", 0.5445, 0.8616, 0.9188], ["Y", 0.2167, 0.7595, 0.608], ["O", 0.9884, 0.5765, 0.7793], ["O", 0.5364, 0.3379, 0.8674], ["O", 0.0852, 0.6054, 0.623], ["O", 0.3638, 0.2693, 0.7685], ["Y", 0.722, 0.8089, 0.5862], ["O", 0.6081, 0.8679, 0.6409], ["O", 0.8406, 0.5782, 0.6436], ["Y", 0.6732, 0.4037, 0.813], ["O", 0.9886, 0.5081, 0.8886], ["O", 0.5993, 0.0117, 0.8733], ["Y", 0.2036, 0.5366, 0.6778], ["O", 0.1728, 0.0842, 0.5844], ["Y", 0.8329, 0.6565, 0.8945], ["Y", 0.4645, 0.9926, 0.6243], ["O", 0.9404, 0.1721, 0.5971], ["O", 0.3628, 0.3291, 0.5722], ["O", 0.7493, 0.5054, 0.9465], ["O", 0.1082, 0.3483, 0.6631], ["O", 0.7219, 0.8067, 0.9088], ["O", 0.8201, 0.6782, 0.5282], ["Y", 0.9836, 0.254, 0.5352], ["O", 0.1208, 0.7003, 0.7093]]}, "structure_after_r2scan": {"lattice_angstrom": [[11.229, 0.0, 0.0], [0.0, 11.229, 0.0], [0.0, 0.0, 30.929]], "sites_fractional": [["Ge", 0.995, 0.9892, 0.4524], ["Ge", 0.2732, 0.2377, 0.45], ["Ge", 0.0036, 0.4732, 0.4517], ["Ge", 0.2746, 0.7713, 0.4451], ["Ge", 0.4915, 0.9755, 0.4431], ["Ge", 0.7829, 0.2628, 0.4564], ["Ge", 0.5079, 0.474, 0.4715], ["Ge", 0.7271, 0.707, 0.48], ["Ge", 0.3814, 0.117, 0.4], ["Ge", 0.3884, 0.6058, 0.4104], ["Ge", 0.8698, 0.116, 0.4062], ["Ge", 0.8688, 0.6217, 0.4171], ["Si", 0.1339, 0.3623, 0.407], ["Si", 0.1323, 0.8837, 0.4047], ["Si", 0.6285, 0.3766, 0.4149], ["Si", 0.6384, 0.8529, 0.4091], ["Si", 0.2483, 0.0013, 0.3591], ["Si", 0.2512, 0.4988, 0.3639], ["Si", 0.7425, 0.9905, 0.3632], ["Si", 0.7476, 0.4999, 0.3669], ["Ge", 0.0004, 0.2466, 0.363], ["Ge", 0.9973, 0.7489, 0.3663], ["Ge", 0.5112, 0.2565, 0.3633], ["Ge", 0.4985, 0.7459, 0.3634], ["Ge", 0.1264, 0.1236, 0.3177], ["Ge", 0.3736, 0.3764, 0.3177], ["Ge", 0.1264, 0.6236, 0.3177], ["Ge", 0.3736, 0.8764, 0.3177], ["Ge", 0.6264, 0.1236, 0.3177], ["Ge", 0.8736, 0.3764, 0.3177], ["Ge", 0.6264, 0.6236, 0.3177], ["Ge", 0.8736, 0.8764, 0.3177], ["Ge", 0.0014, 0.9986, 0.2713], ["Ge", 0.2486, 0.2514, 0.2713], ["Ge", 0.0014, 0.4986, 0.2713], ["Ge", 0.2486, 0.7514, 0.2713], ["Ge", 0.5014, 0.9986, 0.2713], ["Ge", 0.7486, 0.2514, 0.2713], ["Ge", 0.5014, 0.4986, 0.2713], ["Ge", 0.7486, 0.7514, 0.2713], ["Ge", 0.3736, 0.1236, 0.2259], ["Ge", 0.3736, 0.6236, 0.2259], ["Ge", 0.8736, 0.1236, 0.2259], ["Ge", 0.8736, 0.6236, 0.2259], ["Si", 0.1264, 0.3764, 0.2259], ["Si", 0.1264, 0.8764, 0.2259], ["Si", 0.6264, 0.3764, 0.2259], ["Si", 0.6264, 0.8764, 0.2259], ["Si", 0.2486, 0.9986, 0.1815], ["Si", 0.2486, 0.4986, 0.1815], ["Si", 0.7486, 0.9986, 0.1815], ["Si", 0.7486, 0.4986, 0.1815], ["Ge", 0.0014, 0.2514, 0.1815], ["Ge", 0.0014, 0.7514, 0.1815], ["Ge", 0.5014, 0.2514, 0.1815], ["Ge", 0.5014, 0.7514, 0.1815], ["Ge", 0.1264, 0.1236, 0.1361], ["Ge", 0.3736, 0.3764, 0.1361], ["Ge", 0.1264, 0.6236, 0.1361], ["Ge", 0.3736, 0.8764, 0.1361], ["Ge", 0.6264, 0.1236, 0.1361], ["Ge", 0.8736, 0.3764, 0.1361], ["Ge", 0.6264, 0.6236, 0.1361], ["Ge", 0.8736, 0.8764, 0.1361], ["Ge", 0.001, 1.0, 0.0866], ["Ge", 0.2504, 0.2468, 0.0887], ["Ge", 0.0006, 0.5027, 0.0876], ["Ge", 0.2376, 0.7583, 0.0895], ["Ge", 0.5021, 0.0013, 0.0887], ["Ge", 0.7475, 0.2526, 0.0898], ["Ge", 0.4973, 0.5074, 0.0924], ["Ge", 0.7503, 0.747, 0.0896], ["Ge", 0.3768, 0.1235, 0.0399], ["Ge", 0.3553, 0.6191, 0.0492], ["Ge", 0.8609, 0.1182, 0.0421], ["Ge", 0.8742, 0.6311, 0.0391], ["Si", 0.1295, 0.3752, 0.0445], ["Si", 0.128, 0.8812, 0.0367], ["Si", 0.6292, 0.3935, 0.0489], ["Si", 0.6241, 0.8683, 0.0459], ["Si", 0.2839, 0.9757, 0.9933], ["Si", 0.2611, 0.4857, 0.0002], ["Si", 0.7479, 0.9769, 0.9988], ["Si", 0.77, 0.4789, 0.9992], ["Ge", 0.9864, 0.2614, 0.0026], ["Ge", 0.9722, 0.7815, 0.9896], ["Ge", 0.4847, 0.2965, 0.0059], ["Ge", 0.4773, 0.7478, 0.0068], ["O", 0.0777, 0.5355, 0.4976], ["O", 0.8676, 0.3716, 0.9914], ["Y", 0.4594, 0.2182, 0.5235], ["Y", 0.1844, 0.8963, 0.7107], ["O", 0.2378, 0.4937, 0.7439], ["O", 0.5534, 0.064, 0.4853], ["O", 0.3524, 0.4222, 0.6578], ["O", 0.5756, 0.6563, 0.5783], ["Y", 0.8672, 0.3516, 0.9144], ["O", 0.1551, 0.7579, 0.8537], ["O", 0.1816, 0.5134, 0.8349], ["O", 0.8509, 0.8575, 0.634], ["Y", 0.8514, 0.1637, 0.821], ["O", 0.0133, 0.2413, 0.9462], ["Y", 0.4455, 0.7312, 0.5321], ["O", 0.6404, 0.8173, 0.5135], ["O", 0.3893, 0.8724, 0.4715], ["O", 0.2005, 0.5537, 0.9614], ["Y", 0.804, 0.6727, 0.7781], ["O", 0.1255, 0.8648, 0.7767], ["O", 0.455, 0.8164, 0.8577], ["O", 0.8435, 0.3537, 0.8428], ["O", 0.1998, 0.7688, 0.496], ["O", 0.7838, 0.9812, 0.8228], ["O", 0.3627, 0.1441, 0.6518], ["Y", 0.4551, 0.5762, 0.6292], ["O", 0.9654, 0.0424, 0.8765], ["Y", 0.7361, 0.9878, 0.4986], ["O", 0.392, 0.5515, 0.8783], ["O", 0.324, 0.6917, 0.6633], ["O", 0.376, 0.927, 0.6922], ["Y", 0.2098, 0.2401, 0.6162], ["O", 0.656, 0.5648, 0.8618], ["O", 0.8631, 0.9037, 0.9786], ["O", 0.6018, 0.0198, 0.7341], ["O", 0.722, 0.5038, 0.7581], ["O", 0.8654, 0.0762, 0.7107], ["O", 0.1855, 0.2649, 0.8537], ["Y", 0.9494, 0.4212, 0.6225], ["Y", 0.156, 0.6479, 0.7782], ["O", 0.0404, 0.0682, 0.4996], ["Y", 0.7406, 0.9283, 0.6902], ["O", 0.1831, 0.0162, 0.8459], ["O", 0.5362, 0.141, 0.5802], ["Y", 0.5951, 0.9584, 0.8033], ["O", 0.8789, 0.7473, 0.84], ["Y", 0.4983, 0.6529, 0.8234], ["O", 0.3864, 0.0156, 0.7864], ["Y", 0.4682, 0.7619, 0.7171], ["O", 0.0116, 0.2352, 0.7816], ["Y", 0.9531, 0.7169, 0.6674], ["Y", 0.1432, 0.6071, 0.8965], ["O", 0.7771, 0.1829, 0.5071], ["Y", 0.7864, 0.9785, 0.8962], ["O", 0.5335, 0.2843, 0.7045], ["Y", 0.129, 0.1258, 0.9001], ["O", 0.9044, 0.8749, 0.4784], ["O", 0.2385, 0.0384, 0.9501], ["Y", 0.4895, 0.2816, 0.6334], ["Y", 0.255, 0.4632, 0.5366], ["O", 0.3572, 0.3535, 0.4764], ["O", 0.6065, 0.7713, 0.7778], ["Y", 0.0067, 0.723, 0.5122], ["O", 0.3158, 0.6148, 0.5758], ["Y", 0.2024, 0.1484, 0.7934], ["Y", 0.4158, 0.1098, 0.725], ["Y", 0.7073, 0.1971, 0.7156], ["O", 0.776, 0.9831, 0.5654], ["Y", 0.7089, 0.4927, 0.6862], ["O", 0.57, 0.3798, 0.5163], ["O", 0.5638, 0.3042, 0.9568], ["Y", 0.4149, 0.4235, 0.7319], ["Y", 0.9861, 0.9755, 0.6023], ["O", 0.9116, 0.3524, 0.475], ["Y", 0.0057, 0.2087, 0.7106], ["O", 0.6316, 0.5829, 0.4875], ["O", 0.9871, 0.7287, 0.9365], ["O", 0.6559, 0.1122, 0.6519], ["O", 0.3896, 0.8762, 0.9808], ["O", 0.3546, 0.8777, 0.5744], ["Y", 0.5331, 0.4951, 0.9184], ["O", 0.1008, 0.3559, 0.569], ["O", 0.8316, 0.3329, 0.6823], ["Y", 0.3402, 0.3933, 0.837], ["O", 0.2813, 0.1401, 0.4963], ["O", 0.5172, 0.679, 0.9575], ["Y", 0.6892, 0.4947, 0.5569], ["O", 0.4802, 0.4754, 0.7946], ["O", 0.5309, 0.5827, 0.6962], ["O", 0.6659, 0.0232, 0.959], ["O", 0.768, 0.1854, 0.8937], ["O", 0.4026, 0.5626, 0.5013], ["O", 0.6067, 0.4348, 0.6203], ["Y", 0.2976, 0.8736, 0.8229], ["Y", 0.7384, 0.1672, 0.5923], ["Y", 0.5829, 0.1819, 0.9042], ["O", 0.374, 0.4028, 0.9843], ["O", 0.3529, 0.7291, 0.774], ["O", 0.1672, 0.0948, 0.723], ["O", 0.8215, 0.7642, 0.7178], ["Y", 0.2146, 0.9734, 0.5291], ["O", 0.0912, 0.8738, 0.6501], ["Y", 0.018, 0.4183, 0.8199], ["O", 0.6951, 0.22, 0.7869], ["Y", 0.016, 0.8839, 0.8347], ["O", 0.0724, 0.8406, 0.5607], ["O", 0.828, 0.3607, 0.5703], ["Y", 0.5315, 0.8569, 0.9184], ["Y", 0.2082, 0.7519, 0.6088], ["O", 0.9745, 0.5683, 0.7818], ["O", 0.5221, 0.3355, 0.8689], ["O", 0.0746, 0.5981, 0.6242], ["O", 0.3452, 0.2653, 0.7715], ["Y", 0.7155, 0.7969, 0.5887], ["O", 0.596, 0.85, 0.6446], ["O", 0.8277, 0.576, 0.6398], ["Y", 0.6602, 0.3986, 0.814], ["O", 0.9732, 0.5026, 0.8902], ["O", 0.5837, 0.0095, 0.8759], ["Y", 0.1897, 0.527, 0.6788], ["O", 0.1593, 0.0767, 0.5833], ["Y", 0.8197, 0.6535, 0.8956], ["Y", 0.4594, 0.9843, 0.6263], ["O", 0.933, 0.1636, 0.6009], ["O", 0.3522, 0.3187, 0.5738], ["O", 0.7375, 0.505, 0.9481], ["O", 0.0929, 0.3409, 0.6644], ["O", 0.7095, 0.8043, 0.9108], ["O", 0.8175, 0.6709, 0.5308], ["Y", 0.976, 0.2411, 0.5368], ["O", 0.1075, 0.6921, 0.7102]]}, "definitions": "The barrier for holes is the channel's valence edge less the insulator's, and that for electrons is the insulator's conduction edge less the channel's. By our own rule, the glass's valence edge passes over one filled level for every 20 anions, which in oxides usually puts it 0.2 to 0.7 eV under the highest, and with nitrogen can put it further. Its conduction edge passes over up to as many empty levels that are spread over fewer than ten atoms.", "run_times": ["r²SCAN and HSE06 on the channel's crystal in our DFT code (8 atoms): 227 s on 16 vCPUs (AMD EPYC).", "melt, quench and vibrations of the glass with PET-MAD, 6 runs (100 atoms): 794 to 1,457 s each on 4 vCPUs (AMD EPYC, Intel Xeon).", "r²SCAN relaxation of the glass in our DFT code, 6 runs (100 atoms): 71 to 793 s each on 16 vCPUs (AMD EPYC, Intel Xeon).", "levels of the glass in our DFT code, once with HSE06 and twice with dielectric-dependent PBE0, 6 runs (100 atoms): 268 to 374 s each on 16 vCPUs (AMD EPYC, Intel Xeon).", "melt and quench of the insulator on the channel with PET-MAD, 10 runs (219 atoms): 1,031 to 1,773 s each on 16 vCPUs (AMD EPYC).", "r²SCAN relaxation of the stack in our DFT code, 10 runs (219 atoms): 198 to 738 s each on 16 vCPUs (AMD EPYC, Intel Xeon)."]}